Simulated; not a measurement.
{"material": "amorphous Ga₂₁Te₇₉", "family": "infrared chalcogenide glasses", "design": {"base": "Te", "second": "Ga", "second_percent": 21, "third": null, "third_percent": 0, "fourth": null, "fourth_percent": 0}, "nominal_atomic_percent": {"Ga": 21.0, "Te": 79.0}, "method": "A learned potential (a NEP) made 4 melts of about 100 atoms at 1400 K. The DFT code then cooled them on r²SCAN+rVV10's own forces, from 1200 to 300 K at 14 K/ps under 0.3 GPa, at Γ, with large-core PAW datasets, a cutoff of 300 eV, a smearing of 0.15 eV, steps of 12 fs and a loose convergence of the electrons. It then relaxed the atoms and the volume at 0 K, with its usual datasets. The load was chosen to bring six trial glasses near their measured densities when a learned potential cooled them. So fast a quench leaves more disorder than a real glass has, and the composition may really crystallise or unmix. The DFT code calculated the cells in r²SCAN+rVV10 at Γ, without spin. A cell counts as relaxed if no force is over 0.15 eV/Å. A learned potential proposes how the ions follow a strain or a field, and directions in which it slides are pinned. That can leave one cell's modulus a fifth too high. The moduli are Voigt's averages, an upper bound. Neighbours are counted within 0.4 Å of the sum of their covalent radii but not across four-membered rings, and their means are over the atoms. The mean bond length averages each kind of bond's median. The formation energy is from the elements' crystals, in the same build and at the same cutoff but on their own k-meshes, with no correction. The electrons' responses are plain r²SCAN's. ε∞ and the Born charges are by perturbation theory, on a shifted 2×2×2 mesh. The spectrum is the DFT code's, of independent electrons on a 2×2×2 mesh, with the empty bands raised by HSE06's shift. Tauc's line is fitted where α is 100,000 to 400,000 per cm. The index is at 1550 nm, from that spectrum alone. The index leaves out the defects' absorption, below the Tauc gap or under 0.25 eV in r²SCAN. From that cut up to the foot of the range of Tauc's fit, or to 0.2 eV above the cut if that is higher, ε₂ is capped by a curve of Tauc's form, (1 − cut/E)², which is scaled to meet the spectrum there, so that ε₂ falls to zero with no step. That shape is a choice. The index's standard error holds the cut and the cap still. A nearly gapless cell's index can be a fifth from the others'. The gap between a cell's HSE06 levels is left out where its gap at Γ in r²SCAN+rVV10 is under 0.25 eV, as such a cell may have a lower state with spin.", "check_against_measurements": "None of these values has been checked against measurements.", "density_g_per_cm3": {"mean": 5.445, "standard_error": 0.011, "cells": 4}, "youngs_modulus_gpa": null, "refractive_index": {"mean": 3.889, "standard_error": 0.018, "cells": 4}, "static_dielectric_constant": {"mean": 26.942, "standard_error": 0.818, "cells": 3}, "tauc_gap_ev": {"mean": 0.854, "standard_error": 0.006, "cells": 4}, "mean_coordination": {"mean": 2.808, "standard_error": 0.024, "cells": 4}, "mean_bond_length_angstrom": {"mean": 2.732, "standard_error": 0.005, "cells": 4}, "formation_energy_ev_per_atom": {"mean": -0.098, "standard_error": 0.004, "cells": 4}, "reuss_lower_bound_on_youngs_modulus_gpa": null, "neighbours": {"Ga": {"Ga": {"number": 0.071, "median_distance_angstrom": 2.447}, "Te": {"number": 3.929, "median_distance_angstrom": 2.648}}, "Te": {"Ga": {"number": 1.041, "median_distance_angstrom": 2.648}, "Te": {"number": 1.451, "median_distance_angstrom": 2.856}}}, "spectrum": {"note": "Near and below the gap it includes the defect states that so fast a quench leaves. There one cell's transition can dominate, and so coarse a mesh can exaggerate it. Points that those lowest transitions dominate are left out.", "photon_energy_ev": [0.9, 1.4, 1.9, 2.4, 2.9, 3.4, 3.9], "epsilon_2": [1.356, 6.722, 12.763, 14.947, 14.676, 12.636, 9.941]}, "each_cells_hse06_gap_between_levels_at_gamma_ev": [1.025, 1.078, 0.495, null], "hse06_shift_of_the_spectrum_ev": 0.33, "each_cells_refractive_index": [3.853, 3.911, 3.928, 3.864], "notes_on_the_results": {"why_null": "Values of youngs_modulus_gpa and reuss_lower_bound_on_youngs_modulus_gpa that aren't known to be sound are left out.", "remarks": ["Cell 4 gave no response to a field. Its gap in r²SCAN is under 0.25 eV, at Γ or on a 2×2×2 mesh, which is too narrow for a response to a field.", "HSE06's highest filled and lowest empty levels at Γ may be a defect's.", "HSE06's shift is how much further apart it puts the six levels on each side of the gap, on average, than r²SCAN does.", "Tauc's line is fitted to the cells' mean r²SCAN spectrum of independent electrons, raised by HSE06's shift, where α is 100,000 to 400,000 cm⁻¹.", "The cells that have a spectrum have a mean density of 5.445 g/cm³.", "The index depends on the place and the shape of its cut. With a linear ramp from 0.2 eV below the cut to 0.2 eV above it, in place of the cap, it would be 3.931."]}, "run_times": ["melt and quench on a learned NEP in LAMMPS, and an anneal on PET-MAD-S 1.6, of which only 4 hot melts are used here, 6 runs (97 to 104 atoms): 802 to 1,197 s each on 4 vCPUs (AMD EPYC).", "r²SCAN+rVV10 dynamics in the DFT code, for one of a quench's four stages, 16 runs (97 to 104 atoms): 160 to 202 s each on one H100.", "r²SCAN+rVV10 relaxation, 4 runs (97 to 104 atoms): 118 to 466 s each on 8 vCPUs (AMD EPYC, Intel Xeon).", "r²SCAN optical spectrum and HSE06 levels in the DFT code, 4 runs (97 to 104 atoms): 131 to 295 s each on 16 vCPUs (AMD EPYC, Intel Xeon).", "r²SCAN+rVV10 elastic constants in the DFT code, with the ions' moves proposed by the learned potential PET-MAD-S 1.6, 4 runs (97 to 104 atoms): 211 to 283 s each on 16 vCPUs (AMD EPYC, Intel Xeon).", "r²SCAN response to a field in the DFT code, 3 runs (97 to 104 atoms): 24 to 29 s each on one H100.", "r²SCAN+rVV10 force constants in the DFT code, along moves proposed by the learned potential PET-MAD-S 1.6, 3 runs (97 to 104 atoms): 123 to 371 s each on 16 vCPUs (AMD EPYC, Intel Xeon)."]}